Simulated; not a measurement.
{"formula": "SrLaRh", "space_group": "P3m1", "property": "optical response and colour of a metal", "method": {"name": "r²SCAN+rVV10", "program": "dft", "known_error": "In our tests on 21 metals, its reflectance near 633 nm missed the measured one by 4 percentage points in the median, but by 19 to 28 in copper, TiN and AuAl₂, and in an earlier test by 38 in VN."}, "notes": ["The spectrum is that of independent particles, without local fields or spin–orbit coupling. The free electrons' damping isn't calculated, but taken as 0.1 eV. The transitions between bands are smeared by 0.1 eV, and their lifetimes, which would smooth peaks and dips, are left out.", "A reflectance is a flat surface's at normal incidence, and the colour is that of its mirror reflection in daylight. They and ε are means over polarisations. The film is free-standing and has that mean ε, and the sunlight is AM1.5G. The sphere is far smaller than the wavelength, and a value for a range is a mean over photon energy. The dip is the lowest clear local minimum from 390 to 750 nm, and its place is only rough.", "Local fields would change ε most for light polarised perpendicular to its layers. r²SCAN+rVV10 misplaces the f levels of La, so the transitions from or to them are unreliable.", "The lowest plasmon is taken as the first energy at which ε₁ rises through zero with an ε₂ under 2, or under 5 if that zero is sharp. The strongest peak of energy loss can lie far higher. Over 8 eV ε₁ often grazes zero, so the plasmon can be many eV wide, and another zero could have counted. Its energy hasn't been tested against measurement."], "values": {"unscreened_plasma_energy_of_free_electrons_eV": 2.09, "polarisation_of_plasmon_and_onset": "none, as they are those of the mean ε", "lowest_plasmon_eV": 10.04, "interband_onset_eV": null, "reflectance_percent": {"450 nm": 44, "550 nm": 45, "633 nm": 47, "650 nm": 48}, "permittivity_at_633_nm": {"ε1": 0.2, "ε2": 14}, "dip_in_reflectance": {"wavelength_nm": 420, "reflectance_percent": 43}, "interband_ε2": {"0.5 eV": 60, "0.75 eV": 34, "1 eV": 26, "1.25 eV": 19, "1.5 eV": 16, "2 eV": 14, "3 eV": 11, "5 eV": 3.4}, "colour_CIELAB": {"L*": 73, "a*": 0, "b*": 1, "C*": 1}, "sunlight_absorbed_by_an_opaque_piece_percent": 49, "daylight_through_a_10_nm_film_percent": 33, "width_of_hyperbolic_range_eV": 0.0, "absorption_of_a_small_sphere_in_water_um2_per_um3": {"400 to 700 nm": 20, "700 to 1350 nm": 7.5}, "mean_interband_ε2_from_800_to_2500_nm": 28}, "structure": {"cell": {"a": 4.165, "c": 6.937}, "sites": [["Sr", "1a", 0, 0, 0], ["La", "1b", "1/3", "2/3", 0.4667], ["Rh", "1c", "2/3", "1/3", 0.2738]], "relaxed_in": "r²SCAN+rVV10", "starting_structure": "a calculated one from the Alexandria database"}, "ground_state": {"method": "r²SCAN+rVV10", "program": "dft", "energy_above_hull_meV_per_atom": 129, "magnetic_order": "none"}, "notes_on_the_results": {"notes": ["The free electrons' plasma energy is 2.09 eV (2.1 across c and 2.2 along c). The mean ε₁ first rises through zero at 0.20 eV, but with an ε₂ of 74 that is too damped to count as a plasmon. The lowest zero that is sharp, or has little loss, is the plasmon at 10.04 eV.", "Up to 8 eV, the mean ε₂ of the transitions between bands has local peaks of 77 at 0.4 eV and 3.3 at 6.6 eV. It is already over 1 at 0.3 eV, the lowest energy that is looked at, so no onset is given. A clear window, in which it stays under 1 just above the plasmon, is looked for only where the plasmon lies under 5 eV.", "At 633 nm, by axis, ε is 0.44 + 16i across c and −0.29 + 9.9i along c. Depending on the polarisation, it reflects 50% across c and 43% along c, a contrast of 7 points.", "The absorption of a small sphere of it in water has no strong, clear peak between 0.5 and 5 eV, but rises to 135 μm² per μm³ by 5 eV. The sphere's plasmon needs ε₁ near −3.5 and a small ε₂.", "From 0.74 eV to 2.00 eV, ε₁ is negative for one polarisation and positive for another, and that is the widest of several such stretches. But to count as hyperbolic it has to be larger in size than ε₂ in both, and no such range is 0.05 eV wide. Within that stretch it comes nearest at 1.56 eV, where ε is 3.7 + 18i across c and −2.6 + 12i along c."]}, "run_times": {"this_property": ["r²SCAN+rVV10 single point with independent-particle optics (3 atoms, 756 k-points, 71 bands, k·p interpolation between the k-points): 54 s on 4 vCPUs (Intel Xeon)."]}}